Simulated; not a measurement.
{"formula": "KPbSCl", "space_group": "R3m", "property": "effective masses", "method": {"name": "r²SCAN+rVV10 without spin–orbit coupling or phonons, as the bare bands' conductivity masses, averaged over each edge's carriers at 300 K", "program": "The DFT code and BoltzTraP2 26.3.1", "known_error": "Without spin–orbit coupling, masses in compounds of Tl, Pb, Bi, Po or At can be far off, and in our tests on two lead chalcogenides were about four times the measured ones or more."}, "notes": ["A carrier's mass is the harmonic mean over directions.", "The distance to the next band is the least at one k-point, among the states within 0.1 eV of the edge.", "Spin–orbit coupling on its heavy atoms can change the masses markedly.", "Coordinates of k are in the reciprocal axes of the conventional cell.", "The remaining notes are on the crystal's structure and ground state.", "Without spin–orbit coupling, the gap in r²SCAN+rVV10 of a halide of Tl or Pb is typically about 10% too narrow.", "With spin–orbit coupling a gap in r²SCAN+rVV10 is usually too narrow, so it needn't be nearer the real one than the gap without."], "structure": {"cell": {"a": 4.22, "c": 22.388}, "sites": [["K", "3a", 0, 0, 0], ["Pb", "3a", 0, 0, 0.4899], ["S", "3a", 0, 0, 0.7589], ["Cl", "3a", 0, 0, 0.2502]], "relaxed_in": "r²SCAN+rVV10", "starting_structure": "a calculated one from the Alexandria database"}, "values": {"electron_mass_mₑ": 0.49, "electron_masses_by_direction_mₑ": {"in the ab plane": 0.36, "along c": 2.1}, "electron_density_of_states_mass_mₑ": 0.61, "effective_density_of_conduction_states_at_300_K_per_cm3": 1.2e+19, "conduction_bottom_at": "zone-boundary point k = (0, 0, 1.5)", "distance_to_the_next_conduction_band_eV": 1.78, "hole_mass_mₑ": 2.0, "hole_masses_by_direction_mₑ": {"in the ab plane": 1.7, "along c": 3.1}, "hole_density_of_states_mass_mₑ": 6.7, "effective_density_of_valence_states_at_300_K_per_cm3": 4.3e+20, "valence_top_at": "near k = (0.07, 0.1, 1.37)", "distance_to_the_next_valence_band_eV": 0.76}, "ground_state": {"method": "r²SCAN+rVV10", "program": "dft", "energy_above_hull_meV_per_atom": 76, "magnetic_order": "none"}, "run_times": {"this_property": ["r²SCAN+rVV10 single point with band energies, 7 runs (4 atoms, 100 k-points): from 4 s (bands at 1 k-point) to 20 s (bands at 255 k-points) on 4 vCPUs (Intel Xeon), summing to 81 s.", "BoltzTraP2, band interpolation and Boltzmann transport (4 atoms, 2 bands, 559 irreducible k-points): 41 s on 4 vCPUs (AMD EPYC).", "Together these used 8.1 vCPU-minutes."]}}